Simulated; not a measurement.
{"material": "amorphous HfO₂ on Ge", "family": "amorphous oxides melted in DFT on cubic channels", "design": {"channel": "Ge", "host": "Hf", "guest": null, "share": 0.4, "nitrogen": 0}, "what": "one periodic stack of amorphous HfO₂ and Ge(001), with two interfaces", "formula": "Hf41Ge88O98", "method": "A stack is periodic, with two abrupt interfaces on Ge(001), and has no native oxide, interlayer, hydrogen or fixed charge. The insulator has just enough extra anions to take the electrons of the faces' cut bonds. The insulator was first melted and quenched between the faces by the learned potential PET-MAD. It was melted again by Langevin dynamics in r²SCAN (420 eV, Γ point, steps of 3 fs, every mass set to 25 u), for 3.6 ps at 4500 K, and cooled over 8.1 ps. The channel was held as the potential had left it, and its outer three planes were freed below 1100 K. Then r²SCAN relaxed it for up to about eight steps at one k-point, with the channel's inner planes held, and lined up the two sides by the potentials at their atoms. The insulator's edges are medians over 6 cells of the glass alone, which PET-MAD quenched and r²SCAN relaxed. They are from PBE0 with 1/ε∞ of exact exchange, in one snapshot of PET-MAD's zero-point and 300 K vibrations. The channel's edges are HSE06's at r²SCAN's lattice, with the valence edge raised as spin–orbit coupling raises r²SCAN's. The code is our DFT code, but for the channel's lattice and spin–orbit shift and the glass's ε∞, which are VASP's.", "check_against_measurements": {"summary": "This method failed its check, on eight pairs whose measured values were already known, all by internal photoemission in one group. The insulator's conduction edge over the channel's valence edge was 0.46 eV off about its mean miss (root mean square), where 0.35 was asked. The same stacks gave about 0.6 without the DFT melt, and one value for every pair would give 0.22. The edge lay 0.4 eV too low on silicon, on average, with ZrO₂'s 0.9 eV too low, and 0.4 eV too high on Ge and GaAs. Barriers for holes weren't scored. The channel's gap, which the barrier for electrons subtracts, is unchecked, as are the density, the permittivity and the bonds.", "properties": {}}, "caveats": ["The channel's faces keep much of the shape that the potential gave them. In trials, about three quarters of silicon's bonds to the insulator outlasted the DFT melt, and a third of Ge's and GaAs's. A silica-rich glass may melt only in part, as half or more of a silica layer's bonds outlasted it too.", "A stack has a gap if r²SCAN gives it over 0.3 eV at its one k-point. The others are averaged in, and the mean is unsound if they are the majority.", "By our own rule, a cell is partly crystallised if its cations' strongest Bragg peak is over half a perfect crystal's. Glassy ones have 0.15 to 0.4 of it, and some lie between.", "The hybrid's gaps of these glasses can miss those of real films by about 2 eV either way. Silica's is 9.9 eV against a measured 8.9 (Afanas'ev and Stesmans, 2000)."], "against_photoemission": "In this design's mean, the insulator's conduction edge over the channel's valence edge is 0.55 eV above one group's measured value, and the barrier for holes is within 0.1 eV of what follows from that group's gap of the insulator. Without the DFT melt, the insulator's conduction edge over the channel's valence edge is 0.64 eV above one group's measured value, and the barrier for holes is within 0.1 eV of what follows from that group's gap of the insulator.", "this_stack": {"electron_barrier_ev": 2.644, "hole_barrier_ev": 2.971, "r2scan_gap_at_one_k_point_ev": 0.673}, "mean_of_all_stacks": {"electron_barrier_ev": 2.605, "hole_barrier_ev": 3.009, "percent_with_a_gap": 80.0}, "partly_crystallised": false, "strongest_bragg_peak_of_the_cations": 0.317, "mean_atom_of_the_channel_faces": {"bonds_to_insulator_anions": 2.062, "bonds_to_insulator_cations": 0.0, "bonds_along_the_face": 0.0, "share_with_under_four_bonds": 0.0}, "largest_force_left_ev_angstrom": 0.244, "without_the_dft_melt": {"electron_barrier_ev": 2.634, "hole_barrier_ev": 2.982}, "share_of_face_bonds_that_outlasted_the_dft_melt": 0.3, "share_of_insulator_bonds_that_outlasted_it": 0.12, "oxygen_oxygen_bonds": 0, "structure_from_learned_potential": {"lattice_angstrom": [[11.361, 0.0, 0.0], [0.0, 11.361, 0.0], [0.0, 0.0, 30.785]], "sites_fractional": [["Ge", 0.0134, 0.0315, 0.4653], ["Ge", 0.2384, 0.226, 0.4589], ["Ge", 0.0101, 0.511, 0.4647], ["Ge", 0.2306, 0.7344, 0.476], ["Ge", 0.5102, 0.0104, 0.4544], ["Ge", 0.7289, 0.222, 0.459], ["Ge", 0.5237, 0.5308, 0.4676], ["Ge", 0.7447, 0.7258, 0.4608], ["Ge", 0.1251, 0.3731, 0.4182], ["Ge", 0.3723, 0.1224, 0.4106], ["Ge", 0.1207, 0.8736, 0.4238], ["Ge", 0.3745, 0.6322, 0.4223], ["Ge", 0.6202, 0.3783, 0.4195], ["Ge", 0.8763, 0.1248, 0.4133], ["Ge", 0.6319, 0.8683, 0.4157], ["Ge", 0.8757, 0.6156, 0.4142], ["Ge", 0.0009, 0.254, 0.3696], ["Ge", 0.2438, 0.9916, 0.3706], ["Ge", 0.0006, 0.7504, 0.372], ["Ge", 0.2518, 0.5022, 0.373], ["Ge", 0.5004, 0.254, 0.3697], ["Ge", 0.7513, 0.997, 0.3691], ["Ge", 0.498, 0.75, 0.3711], ["Ge", 0.7476, 0.4937, 0.3699], ["Ge", 0.125, 0.125, 0.3229], ["Ge", 0.375, 0.375, 0.3229], ["Ge", 0.125, 0.625, 0.3229], ["Ge", 0.375, 0.875, 0.3229], ["Ge", 0.625, 0.125, 0.3229], ["Ge", 0.875, 0.375, 0.3229], ["Ge", 0.625, 0.625, 0.3229], ["Ge", 0.875, 0.875, 0.3229], ["Ge", 0.0, 0.0, 0.2768], ["Ge", 0.25, 0.25, 0.2768], ["Ge", 0.0, 0.5, 0.2768], ["Ge", 0.25, 0.75, 0.2768], ["Ge", 0.5, 0.0, 0.2768], ["Ge", 0.75, 0.25, 0.2768], ["Ge", 0.5, 0.5, 0.2768], ["Ge", 0.75, 0.75, 0.2768], ["Ge", 0.125, 0.375, 0.2306], ["Ge", 0.375, 0.125, 0.2306], ["Ge", 0.125, 0.875, 0.2306], ["Ge", 0.375, 0.625, 0.2306], ["Ge", 0.625, 0.375, 0.2306], ["Ge", 0.875, 0.125, 0.2306], ["Ge", 0.625, 0.875, 0.2306], ["Ge", 0.875, 0.625, 0.2306], ["Ge", 0.0, 0.25, 0.1845], ["Ge", 0.25, 0.0, 0.1845], ["Ge", 0.0, 0.75, 0.1845], ["Ge", 0.25, 0.5, 0.1845], ["Ge", 0.5, 0.25, 0.1845], ["Ge", 0.75, 0.0, 0.1845], ["Ge", 0.5, 0.75, 0.1845], ["Ge", 0.75, 0.5, 0.1845], ["Ge", 0.125, 0.125, 0.1384], ["Ge", 0.375, 0.375, 0.1384], ["Ge", 0.125, 0.625, 0.1384], ["Ge", 0.375, 0.875, 0.1384], ["Ge", 0.625, 0.125, 0.1384], ["Ge", 0.875, 0.375, 0.1384], ["Ge", 0.625, 0.625, 0.1384], ["Ge", 0.875, 0.875, 0.1384], ["Ge", 0.0054, 0.0002, 0.0907], ["Ge", 0.2551, 0.2499, 0.0898], ["Ge", 0.0047, 0.4951, 0.0916], ["Ge", 0.249, 0.7591, 0.0921], ["Ge", 0.5021, 0.9984, 0.0905], ["Ge", 0.754, 0.252, 0.09], ["Ge", 0.5033, 0.4978, 0.0927], ["Ge", 0.7477, 0.7551, 0.0901], ["Ge", 0.1346, 0.3761, 0.0424], ["Ge", 0.3891, 0.1321, 0.0433], ["Ge", 0.1392, 0.8932, 0.042], ["Ge", 0.381, 0.6316, 0.0526], ["Ge", 0.6316, 0.3837, 0.0438], ["Ge", 0.8944, 0.1344, 0.0446], ["Ge", 0.6297, 0.8853, 0.041], ["Ge", 0.8843, 0.6307, 0.049], ["Ge", 0.0146, 0.2578, 0.9904], ["Ge", 0.2497, 0.0416, 0.9919], ["Ge", 0.0269, 0.7402, 0.0055], ["Ge", 0.2436, 0.533, 0.0048], ["Ge", 0.5364, 0.2384, 0.9964], ["Ge", 0.754, 0.0344, 0.9989], ["Ge", 0.5113, 0.7315, 0.0023], ["Ge", 0.7816, 0.492, 0.001], ["O", 0.3249, 0.002, 0.9441], ["O", 0.0869, 0.857, 0.6495], ["Hf", 0.9507, 0.7354, 0.6392], ["Hf", 0.2364, 0.7919, 0.8392], ["O", 0.9493, 0.3402, 0.735], ["Hf", 0.0475, 0.0269, 0.6417], ["Hf", 0.9564, 0.9575, 0.7366], ["O", 0.9849, 0.7147, 0.8322], ["O", 0.6172, 0.6321, 0.9817], ["Hf", 0.3315, 0.0931, 0.6292], ["Hf", 0.864, 0.4626, 0.6394], ["Hf", 0.6092, 0.1822, 0.9003], ["O", 0.3498, 0.9611, 0.6837], ["Hf", 0.0829, 0.5966, 0.5555], ["O", 0.6616, 0.7128, 0.7731], ["Hf", 0.4569, 0.7721, 0.6693], ["Hf", 0.74, 0.9221, 0.9012], ["O", 0.411, 0.5966, 0.6498], ["O", 0.1768, 0.7306, 0.8978], ["O", 0.2802, 0.1619, 0.8445], ["O", 0.3502, 0.0522, 0.7693], ["O", 0.4687, 0.0504, 0.5964], ["O", 0.0004, 0.5265, 0.9061], ["O", 0.6135, 0.8103, 0.9239], ["O", 0.1636, 0.6525, 0.6216], ["O", 0.1982, 0.9964, 0.6002], ["Hf", 0.9667, 0.3055, 0.7979], ["O", 0.1582, 0.1779, 0.6471], ["O", 0.1986, 0.463, 0.5697], ["O", 0.9993, 0.1174, 0.6963], ["Hf", 0.7657, 0.0727, 0.7954], ["Hf", 0.2454, 0.4341, 0.8299], ["O", 0.5882, 0.0165, 0.7835], ["O", 0.1368, 0.9718, 0.7466], ["O", 0.4667, 0.4881, 0.5175], ["O", 0.8211, 0.8053, 0.6095], ["O", 0.828, 0.9811, 0.9528], ["Hf", 0.0807, 0.2763, 0.7003], ["Hf", 0.5562, 0.4997, 0.656], ["O", 0.7353, 0.4395, 0.6924], ["O", 0.0281, 0.7758, 0.5707], ["O", 0.8764, 0.9487, 0.6777], ["O", 0.8395, 0.3111, 0.5998], ["O", 0.1604, 0.1514, 0.9653], ["O", 0.3146, 0.5198, 0.9549], ["O", 0.2947, 0.5925, 0.847], ["Hf", 0.0045, 0.6938, 0.8997], ["O", 0.2363, 0.7434, 0.5346], ["O", 0.7793, 0.5249, 0.9434], ["O", 0.7722, 0.2598, 0.7913], ["O", 0.0115, 0.2692, 0.9296], ["O", 0.5525, 0.2468, 0.5478], ["Hf", 0.7983, 0.7178, 0.8228], ["O", 0.6968, 0.4759, 0.6132], ["O", 0.4902, 0.8604, 0.7296], ["O", 0.3185, 0.2847, 0.5015], ["O", 0.1857, 0.233, 0.7507], ["Hf", 0.7027, 0.3948, 0.8329], ["Hf", 0.1454, 0.3154, 0.5989], ["O", 0.4823, 0.0601, 0.8667], ["O", 0.6633, 0.2371, 0.6637], ["O", 0.1679, 0.9504, 0.8365], ["O", 0.9697, 0.777, 0.9553], ["O", 0.7212, 0.5727, 0.8526], ["O", 0.9503, 0.5774, 0.6022], ["O", 0.3624, 0.3432, 0.7927], ["Hf", 0.038, 0.6524, 0.7647], ["O", 0.229, 0.365, 0.8884], ["O", 0.9735, 0.4919, 0.5195], ["O", 0.0464, 0.2348, 0.5589], ["O", 0.3998, 0.1759, 0.684], ["O", 0.5222, 0.2117, 0.752], ["Hf", 0.6736, 0.2988, 0.7295], ["Hf", 0.5763, 0.0581, 0.5467], ["O", 0.492, 0.253, 0.9418], ["O", 0.5097, 0.5814, 0.8978], ["O", 0.6373, 0.63, 0.4837], ["Hf", 0.1585, 0.092, 0.7979], ["O", 0.6687, 0.8423, 0.8417], ["O", 0.677, 0.1687, 0.9823], ["O", 0.7418, 0.1193, 0.7261], ["O", 0.5664, 0.2701, 0.8422], ["O", 0.8894, 0.3745, 0.9839], ["O", 0.8415, 0.7673, 0.5022], ["Hf", 0.4403, 0.1589, 0.8153], ["O", 0.7119, 0.1254, 0.5931], ["O", 0.3756, 0.8113, 0.6149], ["O", 0.6707, 0.4523, 0.7708], ["O", 0.6053, 0.6597, 0.6847], ["O", 0.3074, 0.2436, 0.5914], ["O", 0.1205, 0.6191, 0.4842], ["O", 0.3777, 0.8276, 0.7976], ["Hf", 0.2379, 0.5762, 0.6729], ["O", 0.0924, 0.4472, 0.8008], ["O", 0.1349, 0.1224, 0.4796], ["Hf", 0.2868, 0.8725, 0.742], ["O", 0.9401, 0.0192, 0.5166], ["O", 0.4934, 0.3848, 0.6108], ["Hf", 0.4584, 0.921, 0.9161], ["O", 0.2535, 0.3965, 0.6867], ["Hf", 0.3661, 0.3079, 0.7266], ["O", 0.86, 0.6184, 0.6788], ["O", 0.6013, 0.9807, 0.6701], ["Hf", 0.8601, 0.8754, 0.5519], ["O", 0.4101, 0.77, 0.959], ["Hf", 0.4947, 0.0452, 0.7176], ["Hf", 0.4085, 0.3503, 0.551], ["O", 0.508, 0.4028, 0.7073], ["Hf", 0.5523, 0.8421, 0.7929], ["O", 0.9616, 0.1093, 0.7839], ["Hf", 0.7453, 0.0644, 0.6595], ["O", 0.1295, 0.6305, 0.989], ["O", 0.3076, 0.7276, 0.7024], ["O", 0.7455, 0.0717, 0.8613], ["O", 0.8342, 0.9144, 0.7829], ["O", 0.7979, 0.2474, 0.5089], ["Hf", 0.1704, 0.2113, 0.8968], ["O", 0.8636, 0.6063, 0.7736], ["O", 0.1837, 0.7475, 0.7783], ["O", 0.1087, 0.5746, 0.7141], ["O", 0.606, 0.0192, 0.9295], ["O", 0.069, 0.2121, 0.8431], ["O", 0.7264, 0.3206, 0.8981], ["Hf", 0.3523, 0.6408, 0.9109], ["Hf", 0.8859, 0.177, 0.5581], ["Hf", 0.7344, 0.5927, 0.7291], ["O", 0.9172, 0.0385, 0.6004], ["O", 0.0306, 0.379, 0.6467], ["O", 0.3894, 0.8044, 0.8762], ["Hf", 0.8887, 0.3968, 0.9141], ["O", 0.4586, 0.977, 0.5063], ["O", 0.7029, 0.9408, 0.543], ["O", 0.9832, 0.7855, 0.7297], ["O", 0.8233, 0.7548, 0.8906], ["Hf", 0.6546, 0.2978, 0.601], ["Hf", 0.2114, 0.819, 0.5952], ["O", 0.8808, 0.3915, 0.8449], ["O", 0.621, 0.114, 0.4765], ["Hf", 0.6616, 0.6415, 0.9154]]}, "structure_after_r2scan_melt": {"lattice_angstrom": [[11.361, 0.0, 0.0], [0.0, 11.361, 0.0], [0.0, 0.0, 30.785]], "sites_fractional": [["Ge", 0.0084, 0.0298, 0.4598], ["Ge", 0.2395, 0.2098, 0.4718], ["Ge", 0.0203, 0.5196, 0.4612], ["Ge", 0.2327, 0.728, 0.4686], ["Ge", 0.5349, 0.0198, 0.4617], ["Ge", 0.7427, 0.2279, 0.4568], ["Ge", 0.5306, 0.5237, 0.4671], ["Ge", 0.7536, 0.7235, 0.4603], ["Ge", 0.1347, 0.3608, 0.4196], ["Ge", 0.3809, 0.1224, 0.4188], ["Ge", 0.1296, 0.8781, 0.421], ["Ge", 0.3766, 0.6209, 0.4219], ["Ge", 0.6255, 0.3771, 0.4188], ["Ge", 0.8776, 0.1254, 0.4093], ["Ge", 0.6399, 0.8737, 0.4192], ["Ge", 0.8816, 0.618, 0.4106], ["Ge", 0.0028, 0.2589, 0.369], ["Ge", 0.2529, 0.0015, 0.3719], ["Ge", 0.0054, 0.7577, 0.3699], ["Ge", 0.2483, 0.4957, 0.372], ["Ge", 0.4998, 0.2551, 0.3713], ["Ge", 0.7502, 0.9977, 0.368], ["Ge", 0.4996, 0.7548, 0.3735], ["Ge", 0.7478, 0.497, 0.3689], ["Ge", 0.125, 0.125, 0.3229], ["Ge", 0.375, 0.375, 0.3229], ["Ge", 0.125, 0.625, 0.3229], ["Ge", 0.375, 0.875, 0.3229], ["Ge", 0.625, 0.125, 0.3229], ["Ge", 0.875, 0.375, 0.3229], ["Ge", 0.625, 0.625, 0.3229], ["Ge", 0.875, 0.875, 0.3229], ["Ge", 0.0, 0.0, 0.2768], ["Ge", 0.25, 0.25, 0.2768], ["Ge", 0.0, 0.5, 0.2768], ["Ge", 0.25, 0.75, 0.2768], ["Ge", 0.5, 0.0, 0.2768], ["Ge", 0.75, 0.25, 0.2768], ["Ge", 0.5, 0.5, 0.2768], ["Ge", 0.75, 0.75, 0.2768], ["Ge", 0.125, 0.375, 0.2306], ["Ge", 0.375, 0.125, 0.2306], ["Ge", 0.125, 0.875, 0.2306], ["Ge", 0.375, 0.625, 0.2306], ["Ge", 0.625, 0.375, 0.2306], ["Ge", 0.875, 0.125, 0.2306], ["Ge", 0.625, 0.875, 0.2306], ["Ge", 0.875, 0.625, 0.2306], ["Ge", 0.0, 0.25, 0.1845], ["Ge", 0.25, 0.0, 0.1845], ["Ge", 0.0, 0.75, 0.1845], ["Ge", 0.25, 0.5, 0.1845], ["Ge", 0.5, 0.25, 0.1845], ["Ge", 0.75, 0.0, 0.1845], ["Ge", 0.5, 0.75, 0.1845], ["Ge", 0.75, 0.5, 0.1845], ["Ge", 0.125, 0.125, 0.1384], ["Ge", 0.375, 0.375, 0.1384], ["Ge", 0.125, 0.625, 0.1384], ["Ge", 0.375, 0.875, 0.1384], ["Ge", 0.625, 0.125, 0.1384], ["Ge", 0.875, 0.375, 0.1384], ["Ge", 0.625, 0.625, 0.1384], ["Ge", 0.875, 0.875, 0.1384], ["Ge", 0.0012, 0.9951, 0.0908], ["Ge", 0.2578, 0.2428, 0.0894], ["Ge", 0.0015, 0.4958, 0.0926], ["Ge", 0.2529, 0.7481, 0.0941], ["Ge", 0.5015, 0.0011, 0.091], ["Ge", 0.75, 0.2497, 0.0889], ["Ge", 0.5018, 0.4933, 0.0919], ["Ge", 0.7566, 0.7489, 0.0932], ["Ge", 0.1246, 0.3691, 0.0459], ["Ge", 0.3733, 0.1079, 0.0396], ["Ge", 0.13, 0.8723, 0.0448], ["Ge", 0.3804, 0.627, 0.048], ["Ge", 0.6218, 0.3717, 0.0409], ["Ge", 0.881, 0.1239, 0.0408], ["Ge", 0.6368, 0.8787, 0.0494], ["Ge", 0.8821, 0.6217, 0.0471], ["Ge", 0.0077, 0.2468, 0.9938], ["Ge", 0.2246, 0.0042, 0.9919], ["Ge", 0.0278, 0.7228, 0.0014], ["Ge", 0.2332, 0.5167, 0.007], ["Ge", 0.5154, 0.2175, 0.9933], ["Ge", 0.7386, 0.0128, 0.998], ["Ge", 0.5162, 0.7501, 0.0077], ["Ge", 0.781, 0.4795, 0.0032], ["O", 0.9761, 0.7853, 0.9542], ["O", 0.2632, 0.0545, 0.605], ["Hf", 0.2922, 0.9218, 0.6483], ["Hf", 0.3317, 0.7612, 0.7865], ["O", 0.1279, 0.5686, 0.7445], ["Hf", 0.9109, 0.821, 0.6608], ["Hf", 0.1184, 0.1529, 0.6993], ["O", 0.1819, 0.839, 0.7952], ["O", 0.4785, 0.3401, 0.8594], ["Hf", 0.3593, 0.1667, 0.7563], ["Hf", 0.6243, 0.2098, 0.5964], ["Hf", 0.9016, 0.4094, 0.9145], ["O", 0.2658, 0.1332, 0.5274], ["Hf", 0.9149, 0.6614, 0.5566], ["O", 0.7106, 0.7714, 0.7894], ["Hf", 0.6091, 0.5118, 0.5871], ["Hf", 0.9832, 0.8148, 0.8899], ["O", 0.8358, 0.7407, 0.5076], ["O", 0.7207, 0.8734, 0.5707], ["O", 0.8799, 0.3651, 0.9832], ["O", 0.6631, 0.4852, 0.6489], ["O", 0.6718, 0.9858, 0.748], ["O", 0.8927, 0.5587, 0.7887], ["O", 0.0417, 0.1868, 0.849], ["O", 0.8276, 0.6793, 0.6438], ["O", 0.2522, 0.7435, 0.6315], ["Hf", 0.5689, 0.8085, 0.8335], ["O", 0.999, 0.084, 0.5888], ["O", 0.2604, 0.3113, 0.5986], ["O", 0.007, 0.5472, 0.5963], ["Hf", 0.8417, 0.9111, 0.7778], ["Hf", 0.4233, 0.4305, 0.9163], ["O", 0.5797, 0.4873, 0.9135], ["O", 0.9964, 0.3183, 0.7684], ["O", 0.5218, 0.6806, 0.59], ["O", 0.7787, 0.1324, 0.5777], ["O", 0.135, 0.7306, 0.8828], ["Hf", 0.4059, 0.4508, 0.809], ["Hf", 0.3705, 0.3822, 0.5503], ["O", 0.0525, 0.3242, 0.5606], ["O", 0.4714, 0.9712, 0.5105], ["O", 0.8578, 0.9781, 0.6392], ["O", 0.2867, 0.5345, 0.5644], ["O", 0.244, 0.9461, 0.9386], ["O", 0.777, 0.4995, 0.8667], ["O", 0.3493, 0.6719, 0.9257], ["Hf", 0.1957, 0.5872, 0.9082], ["O", 0.2833, 0.7658, 0.5213], ["O", 0.2652, 0.165, 0.8861], ["O", 0.316, 0.4918, 0.8678], ["O", 0.581, 0.8253, 0.9026], ["O", 0.6886, 0.3564, 0.5678], ["Hf", 0.8051, 0.6564, 0.8278], ["O", 0.4708, 0.4205, 0.7064], ["O", 0.6263, 0.1693, 0.8689], ["O", 0.107, 0.64, 0.4834], ["O", 0.4957, 0.2168, 0.6504], ["Hf", 0.6669, 0.365, 0.8473], ["Hf", 0.107, 0.4141, 0.6196], ["O", 0.0071, 0.2614, 0.9344], ["O", 0.712, 0.1699, 0.6577], ["O", 0.4647, 0.0176, 0.9069], ["O", 0.1347, 0.6191, 0.978], ["O", 0.7957, 0.536, 0.9493], ["O", 0.349, 0.5943, 0.7823], ["O", 0.47, 0.4234, 0.6066], ["Hf", 0.3762, 0.3525, 0.6598], ["O", 0.0416, 0.4964, 0.9017], ["O", 0.9548, 0.8127, 0.5882], ["O", 0.7883, 0.5483, 0.5766], ["O", 0.1435, 0.99, 0.6763], ["O", 0.4573, 0.2635, 0.9407], ["Hf", 0.6357, 0.1093, 0.7951], ["Hf", 0.4042, 0.0556, 0.5604], ["O", 0.8291, 0.0725, 0.8035], ["O", 0.7698, 0.96, 0.9455], ["O", 0.6302, 0.6399, 0.4804], ["Hf", 0.629, 0.4761, 0.7199], ["O", 0.0128, 0.9808, 0.8937], ["O", 0.6263, 0.1132, 0.9727], ["O", 0.4041, 0.0029, 0.6857], ["O", 0.6543, 0.962, 0.8389], ["O", 0.33, 0.3113, 0.7877], ["O", 0.6358, 0.1311, 0.4805], ["Hf", 0.4279, 0.1648, 0.8741], ["O", 0.8113, 0.4604, 0.7115], ["O", 0.2767, 0.7801, 0.7186], ["O", 0.7199, 0.2686, 0.7959], ["O", 0.9466, 0.1604, 0.6991], ["O", 0.4024, 0.8805, 0.5937], ["O", 0.9339, 0.5072, 0.5109], ["O", 0.1249, 0.1202, 0.9764], ["Hf", 0.3366, 0.6973, 0.5767], ["O", 0.6128, 0.666, 0.976], ["O", 0.0924, 0.1517, 0.4819], ["Hf", 0.583, 0.8576, 0.6049], ["O", 0.8307, 0.2816, 0.4988], ["O", 0.5083, 0.4825, 0.5232], ["Hf", 0.1021, 0.1247, 0.9038], ["O", 0.2986, 0.3429, 0.4932], ["Hf", 0.8469, 0.5052, 0.6469], ["O", 0.4498, 0.104, 0.8131], ["O", 0.5812, 0.4516, 0.7914], ["Hf", 0.8692, 0.9693, 0.5655], ["O", 0.3935, 0.8112, 0.8481], ["Hf", 0.6333, 0.8062, 0.7272], ["Hf", 0.8888, 0.1572, 0.639], ["O", 0.0181, 0.4844, 0.6754], ["Hf", 0.3821, 0.8446, 0.9179], ["O", 0.2793, 0.2445, 0.7014], ["Hf", 0.1827, 0.6382, 0.6906], ["O", 0.8315, 0.2952, 0.8684], ["O", 0.4366, 0.8567, 0.9792], ["O", 0.9182, 0.8064, 0.8236], ["O", 0.606, 0.8846, 0.6683], ["O", 0.4765, 0.2159, 0.5582], ["Hf", 0.1355, 0.8977, 0.7397], ["O", 0.4938, 0.8262, 0.771], ["O", 0.9785, 0.9549, 0.7446], ["O", 0.8123, 0.8179, 0.7171], ["O", 0.2104, 0.0675, 0.7521], ["O", 0.2448, 0.4881, 0.6585], ["O", 0.8236, 0.719, 0.8904], ["Hf", 0.6751, 0.6431, 0.9157], ["Hf", 0.1439, 0.1725, 0.5754], ["Hf", 0.9802, 0.4735, 0.7427], ["O", 0.8862, 0.3416, 0.6189], ["O", 0.0594, 0.7648, 0.6907], ["O", 0.6246, 0.6514, 0.8495], ["Hf", 0.9098, 0.227, 0.8136], ["O", 0.5565, 0.0371, 0.603], ["O", 0.093, 0.2367, 0.6414], ["O", 0.5342, 0.1624, 0.7387], ["O", 0.284, 0.4572, 0.9569], ["Hf", 0.5715, 0.0757, 0.6825], ["Hf", 0.8717, 0.3735, 0.5498], ["O", 0.599, 0.6386, 0.7176], ["O", 0.9316, 0.9765, 0.5053], ["Hf", 0.6413, 0.0071, 0.9037]]}, "structure_after_r2scan": {"lattice_angstrom": [[11.361, 0.0, 0.0], [0.0, 11.361, 0.0], [0.0, 0.0, 30.785]], "sites_fractional": [["Ge", 0.989, 0.0238, 0.4677], ["Ge", 0.2697, 0.2583, 0.4627], ["Ge", 0.0027, 0.525, 0.4619], ["Ge", 0.2241, 0.7243, 0.4649], ["Ge", 0.526, 0.0277, 0.4565], ["Ge", 0.7353, 0.2288, 0.4572], ["Ge", 0.5116, 0.5209, 0.4692], ["Ge", 0.7431, 0.7179, 0.4628], ["Ge", 0.1169, 0.3693, 0.4221], ["Ge", 0.3785, 0.1278, 0.4125], ["Ge", 0.1183, 0.8818, 0.4239], ["Ge", 0.3718, 0.6226, 0.4194], ["Ge", 0.6198, 0.38, 0.4202], ["Ge", 0.8732, 0.1238, 0.4119], ["Ge", 0.6325, 0.8697, 0.4199], ["Ge", 0.8737, 0.6236, 0.4107], ["Ge", 1.0, 0.2521, 0.3694], ["Ge", 0.2462, 0.9968, 0.3713], ["Ge", 0.0033, 0.7568, 0.3703], ["Ge", 0.2471, 0.4944, 0.3724], ["Ge", 0.5022, 0.2572, 0.3691], ["Ge", 0.7485, 0.9938, 0.3691], ["Ge", 0.4991, 0.7502, 0.372], ["Ge", 0.7459, 0.4955, 0.369], ["Ge", 0.125, 0.125, 0.3229], ["Ge", 0.375, 0.375, 0.3229], ["Ge", 0.125, 0.625, 0.3229], ["Ge", 0.375, 0.875, 0.3229], ["Ge", 0.625, 0.125, 0.3229], ["Ge", 0.875, 0.375, 0.3229], ["Ge", 0.625, 0.625, 0.3229], ["Ge", 0.875, 0.875, 0.3229], ["Ge", 0.0, 0.0, 0.2768], ["Ge", 0.25, 0.25, 0.2768], ["Ge", 0.0, 0.5, 0.2768], ["Ge", 0.25, 0.75, 0.2768], ["Ge", 0.5, 0.0, 0.2768], ["Ge", 0.75, 0.25, 0.2768], ["Ge", 0.5, 0.5, 0.2768], ["Ge", 0.75, 0.75, 0.2768], ["Ge", 0.125, 0.375, 0.2306], ["Ge", 0.375, 0.125, 0.2306], ["Ge", 0.125, 0.875, 0.2306], ["Ge", 0.375, 0.625, 0.2306], ["Ge", 0.625, 0.375, 0.2306], ["Ge", 0.875, 0.125, 0.2306], ["Ge", 0.625, 0.875, 0.2306], ["Ge", 0.875, 0.625, 0.2306], ["Ge", 0.0, 0.25, 0.1845], ["Ge", 0.25, 0.0, 0.1845], ["Ge", 0.0, 0.75, 0.1845], ["Ge", 0.25, 0.5, 0.1845], ["Ge", 0.5, 0.25, 0.1845], ["Ge", 0.75, 0.0, 0.1845], ["Ge", 0.5, 0.75, 0.1845], ["Ge", 0.75, 0.5, 0.1845], ["Ge", 0.125, 0.125, 0.1384], ["Ge", 0.375, 0.375, 0.1384], ["Ge", 0.125, 0.625, 0.1384], ["Ge", 0.375, 0.875, 0.1384], ["Ge", 0.625, 0.125, 0.1384], ["Ge", 0.875, 0.375, 0.1384], ["Ge", 0.625, 0.625, 0.1384], ["Ge", 0.875, 0.875, 0.1384], ["Ge", 0.9995, 0.9982, 0.0894], ["Ge", 0.2519, 0.2474, 0.0892], ["Ge", 0.0011, 0.4964, 0.0922], ["Ge", 0.2529, 0.7512, 0.0912], ["Ge", 0.4959, 0.0051, 0.0921], ["Ge", 0.7512, 0.2481, 0.0891], ["Ge", 0.5011, 0.4958, 0.09], ["Ge", 0.7548, 0.7493, 0.0927], ["Ge", 0.1172, 0.3659, 0.0437], ["Ge", 0.3689, 0.1162, 0.0392], ["Ge", 0.1266, 0.872, 0.0427], ["Ge", 0.3805, 0.6278, 0.0448], ["Ge", 0.6233, 0.3689, 0.04], ["Ge", 0.8785, 0.1251, 0.0401], ["Ge", 0.6335, 0.8857, 0.0512], ["Ge", 0.8804, 0.6244, 0.0461], ["Ge", 0.001, 0.2436, 0.9895], ["Ge", 0.2197, 0.0126, 0.9911], ["Ge", 0.0195, 0.7279, 0.998], ["Ge", 0.2263, 0.5182, 0.0057], ["Ge", 0.5151, 0.2186, 0.9927], ["Ge", 0.7317, 0.0141, 0.9964], ["Ge", 0.5166, 0.7625, 0.0074], ["Ge", 0.7812, 0.4779, 0.0017], ["O", 0.9727, 0.7825, 0.9491], ["O", 0.2309, 0.0486, 0.5859], ["Hf", 0.2518, 0.9236, 0.6328], ["Hf", 0.31, 0.7672, 0.7856], ["O", 0.1088, 0.5755, 0.7443], ["Hf", 0.8957, 0.8323, 0.6626], ["Hf", 0.094, 0.175, 0.6988], ["O", 0.1658, 0.8602, 0.7905], ["O", 0.4886, 0.3551, 0.8613], ["Hf", 0.3369, 0.1752, 0.7572], ["Hf", 0.6093, 0.2135, 0.5941], ["Hf", 0.8874, 0.4052, 0.9099], ["O", 0.2686, 0.2095, 0.5198], ["Hf", 0.8909, 0.6777, 0.5651], ["O", 0.6922, 0.7626, 0.7873], ["Hf", 0.5925, 0.5141, 0.5854], ["Hf", 0.9717, 0.8097, 0.8844], ["O", 0.8279, 0.7391, 0.5095], ["O", 0.704, 0.8598, 0.5721], ["O", 0.8806, 0.3662, 0.9799], ["O", 0.6521, 0.4938, 0.6485], ["O", 0.666, 0.973, 0.7466], ["O", 0.8764, 0.5362, 0.7901], ["O", 0.043, 0.1782, 0.8417], ["O", 0.83, 0.6866, 0.6346], ["O", 0.2357, 0.7395, 0.6258], ["Hf", 0.5514, 0.8058, 0.8324], ["O", 0.9747, 0.0979, 0.5885], ["O", 0.2457, 0.3031, 0.5963], ["O", 0.9893, 0.5477, 0.5929], ["Hf", 0.8292, 0.8978, 0.7725], ["Hf", 0.4117, 0.4299, 0.918], ["O", 0.5346, 0.5307, 0.9309], ["O", 0.0072, 0.3043, 0.7564], ["O", 0.5015, 0.6777, 0.5918], ["O", 0.754, 0.1292, 0.5765], ["O", 0.1086, 0.713, 0.8719], ["Hf", 0.4035, 0.4589, 0.8107], ["Hf", 0.3559, 0.3716, 0.5475], ["O", 0.0324, 0.3339, 0.558], ["O", 0.4405, 0.985, 0.5021], ["O", 0.8356, 0.9827, 0.6399], ["O", 0.2509, 0.5197, 0.5676], ["O", 0.2401, 0.9634, 0.9367], ["O", 0.7492, 0.4888, 0.8678], ["O", 0.3076, 0.6973, 0.9267], ["Hf", 0.1804, 0.5887, 0.9058], ["O", 0.2837, 0.748, 0.5172], ["O", 0.2609, 0.1854, 0.8854], ["O", 0.3082, 0.4986, 0.869], ["O", 0.5686, 0.8295, 0.9011], ["O", 0.6673, 0.3588, 0.5635], ["Hf", 0.7856, 0.6452, 0.8262], ["O", 0.4691, 0.3989, 0.703], ["O", 0.6278, 0.1727, 0.8658], ["O", 0.1046, 0.6322, 0.4806], ["O", 0.4606, 0.2038, 0.6429], ["Hf", 0.6679, 0.3488, 0.8382], ["Hf", 0.1083, 0.425, 0.613], ["O", 0.9875, 0.2476, 0.9293], ["O", 0.6814, 0.1707, 0.6557], ["O", 0.4608, 0.0289, 0.9044], ["O", 0.1215, 0.6144, 0.9777], ["O", 0.777, 0.5262, 0.9465], ["O", 0.3407, 0.5996, 0.7854], ["O", 0.4554, 0.4142, 0.6046], ["Hf", 0.3603, 0.3473, 0.6574], ["O", 0.0264, 0.4908, 0.9012], ["O", 0.9503, 0.8323, 0.5892], ["O", 0.7682, 0.5473, 0.5749], ["O", 0.1307, 0.0113, 0.6716], ["O", 0.4584, 0.2673, 0.9411], ["Hf", 0.624, 0.0967, 0.7901], ["Hf", 0.3916, 0.0606, 0.5552], ["O", 0.8285, 0.0595, 0.7992], ["O", 0.7626, 0.9643, 0.943], ["O", 0.6291, 0.6238, 0.4817], ["Hf", 0.6176, 0.4747, 0.7166], ["O", 0.0178, 0.9736, 0.8884], ["O", 0.6207, 0.1141, 0.9713], ["O", 0.3746, 0.9833, 0.6694], ["O", 0.6417, 0.9593, 0.8367], ["O", 0.323, 0.3221, 0.7893], ["O", 0.6298, 0.1283, 0.4795], ["Hf", 0.426, 0.1762, 0.8731], ["O", 0.803, 0.4654, 0.7096], ["O", 0.2579, 0.7725, 0.7192], ["O", 0.7119, 0.2517, 0.7859], ["O", 0.9221, 0.1523, 0.6985], ["O", 0.3818, 0.8784, 0.5843], ["O", 0.9179, 0.5144, 0.5103], ["O", 0.1173, 0.125, 0.9733], ["Hf", 0.3234, 0.6805, 0.5737], ["O", 0.6349, 0.7029, 0.9777], ["O", 0.077, 0.114, 0.5007], ["Hf", 0.5574, 0.8523, 0.6026], ["O", 0.8243, 0.2817, 0.4993], ["O", 0.483, 0.5033, 0.5274], ["Hf", 0.0985, 0.123, 0.8992], ["O", 0.3533, 0.3836, 0.4796], ["Hf", 0.8379, 0.5089, 0.6451], ["O", 0.4439, 0.1156, 0.8119], ["O", 0.5785, 0.4479, 0.7885], ["Hf", 0.8443, 0.9723, 0.5672], ["O", 0.3776, 0.8143, 0.8475], ["Hf", 0.6105, 0.8001, 0.7247], ["Hf", 0.8626, 0.1647, 0.639], ["O", 0.0083, 0.5087, 0.6736], ["Hf", 0.3723, 0.8529, 0.9165], ["O", 0.2672, 0.2508, 0.7024], ["Hf", 0.1631, 0.6354, 0.6887], ["O", 0.8424, 0.2989, 0.8554], ["O", 0.434, 0.8637, 0.9771], ["O", 0.8997, 0.794, 0.8193], ["O", 0.5847, 0.8817, 0.6659], ["O", 0.4679, 0.2204, 0.553], ["Hf", 0.1292, 0.9064, 0.7311], ["O", 0.4734, 0.8288, 0.77], ["O", 0.9595, 0.9297, 0.7329], ["O", 0.7868, 0.7953, 0.7134], ["O", 0.1893, 0.078, 0.75], ["O", 0.2372, 0.4891, 0.6574], ["O", 0.8126, 0.7116, 0.8875], ["Hf", 0.6622, 0.648, 0.9174], ["Hf", 0.1123, 0.1761, 0.5608], ["Hf", 0.9683, 0.4713, 0.7411], ["O", 0.8537, 0.3455, 0.6175], ["O", 0.0547, 0.7757, 0.6821], ["O", 0.6044, 0.648, 0.8507], ["Hf", 0.914, 0.2128, 0.8046], ["O", 0.5359, 0.0337, 0.5968], ["O", 0.0676, 0.2681, 0.6454], ["O", 0.5016, 0.135, 0.734], ["O", 0.2684, 0.458, 0.9544], ["Hf", 0.5339, 0.0693, 0.6743], ["Hf", 0.8543, 0.3846, 0.5489], ["O", 0.571, 0.6349, 0.7173], ["O", 0.8842, 0.9729, 0.5049], ["Hf", 0.6343, 0.0082, 0.901]]}, "definitions": "The barrier for holes is the channel's valence edge less the insulator's, and that for electrons is the insulator's conduction edge less the channel's. By our own rule, the glass's valence edge passes over one filled level for every 20 anions, which in oxides usually puts it 0.2 to 0.7 eV under the highest, and with nitrogen can put it further. Its conduction edge passes over up to as many empty levels that are spread over fewer than ten atoms.", "run_times": ["r²SCAN and HSE06 on the channel's crystal in our DFT code (8 atoms): 44 s on 16 vCPUs (Intel Xeon).", "melt, quench and vibrations of the glass with PET-MAD, 6 runs (99 atoms): 858 to 1,550 s each on 4 vCPUs (AMD EPYC, Intel Xeon).", "r²SCAN relaxation of the glass in our DFT code, 6 runs (99 atoms): 121 to 575 s each on 16 vCPUs (AMD EPYC, Intel Xeon).", "levels of the glass in our DFT code, once with HSE06 and twice with dielectric-dependent PBE0, 6 runs (99 atoms): 457 to 883 s each on 16 vCPUs (AMD EPYC, Intel Xeon).", "melt and quench of the insulator on the channel with PET-MAD, 10 runs (227 atoms): 602 to 954 s each on 16 vCPUs (AMD EPYC, Intel Xeon).", "r²SCAN dynamics of the stack in our DFT code, 390 runs (227 atoms): 881 to 5,518 s each on 16 vCPUs (AMD EPYC, Intel Xeon).", "r²SCAN relaxation of the stack in our DFT code, 20 runs (227 atoms): 292 to 888 s each on 16 vCPUs (AMD EPYC, Intel Xeon)."]}